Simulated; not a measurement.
{"formula": "SrCaRu2O8", "space_group": "P-3m1", "property": "electric field gradients and quadrupole couplings", "method": {"name": "r²SCAN", "program": "dft", "known_error": "In our tests on 74 crystals, none a known magnet or with a U, 83 quadrupole couplings lay typically 10% from the measured ones, but small ones can be far off, and in four salts with nearly degenerate d orbitals Fe's Mössbauer splittings were mostly 1.6 to 3 times too large."}, "notes": ["The gradients are for atoms at rest. Vzz is the tensor's principal value of largest size. A coupling is the size of eQVzz/h, for the isotope's tabulated quadrupole moment Q (Stone, IAEA, INDC(NDS)-0833, 2021). A site's number counts its element's sites in the structure's order.", "The gradients are those of the magnetic state, whose order, uneven filling of the orbitals or slight distortion can give a site a gradient or an asymmetry that the structure's symmetry forbids. Where it makes a site's atoms differ, the largest is given. An NQR line leaves out the hyperfine field of that order, which would split it.", "The remaining notes are on the crystal's structure and ground state.", "r²SCAN can choose the wrong magnetic order, or give one to a crystal that really has none."], "caution": "The crystal's structure or ground state is in some doubt; see the notes after the results.", "structure": {"cell": {"a": 5.808, "c": 7.255}, "sites": [["Sr", "1a", 0, 0, 0], ["Ca", "1b", 0, 0, 0.5], ["Ru", "2d", "1/3", "2/3", 0.2065], ["O", "2d", "1/3", "2/3", 0.9658], ["O", "6i", 0.1643, 0.8357, 0.2762]], "relaxed_in": "r²SCAN", "starting_structure": "a calculated one from the Alexandria database"}, "values": {"sites": {"Sr": {"Vzz_1e21_V_per_m2": -11.2, "asymmetry": 0.01, "isotope": "87Sr", "quadrupole_coupling_size_MHz": 82.8, "highest_NQR_line_MHz": 13.8}, "Ca": {"Vzz_1e21_V_per_m2": -2.91, "asymmetry": 0.01, "isotope": "43Ca", "quadrupole_coupling_size_MHz": 2.87, "highest_NQR_line_MHz": 0.615}, "Ru": {"Vzz_1e21_V_per_m2": 3.42, "asymmetry": 0.03, "isotope": "101Ru", "quadrupole_coupling_size_MHz": 38.0, "highest_NQR_line_MHz": 11.4}, "O1": {"Vzz_1e21_V_per_m2": 9.46, "asymmetry": 0.01, "Vzz_axis": "along c (towards a neighbouring Ru)", "isotope": "17O", "quadrupole_coupling_size_MHz": 5.86, "highest_NQR_line_MHz": 1.76}, "O2": {"Vzz_1e21_V_per_m2": 9.18, "asymmetry": 0.08, "Vzz_axis": "towards a neighbouring Ru", "isotope": "17O", "quadrupole_coupling_size_MHz": 5.69, "highest_NQR_line_MHz": 1.7}}}, "ground_state": {"method": "r²SCAN", "program": "dft", "energy_above_hull_meV_per_atom": 104, "magnetic_order": "antiferromagnetic"}, "notes_on_the_results": {"notes": ["By Löwdin's projections, O1's p orbital along the axis of Vzz holds 1.38 electrons, and the two across it 1.66 each on average; O2's p orbital along the axis of Vzz holds 1.43 electrons, and the two across it 1.70 each on average. These counts move charge from anions to cations, so they compare only between sites with like neighbours, and to about 0.03 electron. In our tests such counts followed large changes of a gradient, but not always those of about 10%.", "The remaining notes are on the crystal's structure and ground state.", "Without a U, the gap in r²SCAN of a compound with moments on an open d shell can be several times too narrow.", "The ground state leaves out spin–orbit coupling, which is strong on Ru, and can change or remove the moments, and with them the order and any gap."]}, "run_times": {"this_property": ["r²SCAN single point with electric field gradients (24 atoms, 120 k-points, spin-polarised): 39 s on 16 vCPUs (AMD EPYC).", "r²SCAN single point (24 atoms, 120 k-points, spin-polarised): 37 s on 16 vCPUs (AMD EPYC).", "Together these used 20 vCPU-minutes."]}}